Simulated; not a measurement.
{"formula": "Sc4Fe7Ge6", "space_group": "Im-3m", "property": "optical response and colour of a metal", "method": {"name": "r²SCAN", "program": "dft", "known_error": "In our tests on 21 metals, its reflectance near 633 nm missed the measured one by 4 percentage points in the median, but by 19 to 28 in copper, TiN and AuAl₂, and in an earlier test by 38 in VN."}, "notes": ["The spectrum is that of independent particles, without local fields or spin–orbit coupling. The free electrons' damping isn't calculated, but taken as 0.1 eV. The transitions between bands are smeared by 0.1 eV, and their lifetimes, which would smooth peaks and dips, are left out.", "A reflectance is a flat surface's at normal incidence, and the colour is that of its mirror reflection in daylight. They and ε are means over polarisations. The film is free-standing and has that mean ε, and the sunlight is AM1.5G. The sphere is far smaller than the wavelength, and a value for a range is a mean over photon energy. The dip is the lowest clear local minimum from 390 to 750 nm, and its place is only rough.", "These are the figures of the magnetic order that is given, and can change much with that order. The plasma energy and colour can be far off if the moments are false.", "The lowest plasmon is taken as the first energy at which ε₁ rises through zero with an ε₂ under 2, or under 5 if that zero is sharp. The strongest peak of energy loss can lie far higher. Over 8 eV ε₁ often grazes zero, so the plasmon can be many eV wide, and another zero could have counted. Its energy hasn't been tested against measurement.", "The remaining notes are on the crystal's structure and ground state.", "r²SCAN puts the magnetic metals Cr, Fe and Co too low in energy beside many of their compounds, so one that has been made can seem unstable, most of all where that element is among its competing phases.", "r²SCAN can give a metal moments that are too large, or that the real one lacks, and can choose the wrong order."], "structure": {"cell": {"a": 7.95}, "sites": [["Sc", "8c", 0.25, 0.25, 0.25], ["Fe", "2a", 0, 0, 0], ["Fe", "12d", 0.25, 0, 0.5], ["Ge", "12e", 0.3175, 0, 0]], "relaxed_in": "r²SCAN", "starting_structure": "a guess, made by putting other elements into another crystal's structure, and relaxing or resizing it with learned potentials"}, "values": {"unscreened_plasma_energy_of_free_electrons_eV": 2.55, "lowest_plasmon_eV": 17.51, "interband_onset_eV": null, "reflectance_percent": {"450 nm": 44, "550 nm": 50, "633 nm": 53, "650 nm": 54}, "permittivity_at_633_nm": {"ε1": -0.79, "ε2": 19}, "dip_in_reflectance": {"wavelength_nm": 420, "reflectance_percent": 42}, "interband_ε2": {"0.5 eV": 66, "0.75 eV": 47, "1 eV": 42, "1.25 eV": 36, "1.5 eV": 22, "2 eV": 18, "3 eV": 13, "5 eV": 10}, "plasmonic_quality_−ε1/ε2_at_633_nm": 0.04, "colour_CIELAB": {"L*": 76, "a*": 0, "b*": 7, "C*": 7}, "sunlight_absorbed_by_an_opaque_piece_percent": 43, "daylight_through_a_10_nm_film_percent": 27, "absorption_of_a_small_sphere_in_water_um2_per_um3": {"400 to 700 nm": 16, "700 to 1350 nm": 5.3}, "mean_interband_ε2_from_800_to_2500_nm": 41}, "ground_state": {"method": "r²SCAN", "program": "dft", "energy_above_hull_meV_per_atom": 110, "magnetic_order": "ferrimagnetic"}, "notes_on_the_results": {"notes": ["The mean ε₁ first rises through zero at 0.85 eV, but with an ε₂ of 40 that is too damped to count as a plasmon. The lowest zero that is sharp, or has little loss, is the plasmon at 17.51 eV.", "The mean ε₂ of the transitions between bands is already over 1 at 0.3 eV, the lowest energy that is looked at, so no onset is given. A clear window, in which it stays under 1 just above the plasmon, is looked for only where the plasmon lies under 5 eV.", "The absorption of a small sphere of it in water has no strong, clear peak between 0.5 and 5 eV, but rises to 51 μm² per μm³ by 5 eV. The sphere's plasmon needs ε₁ near −3.5 and a small ε₂."]}, "run_times": {"this_property": ["r²SCAN single point with independent-particle optics (17 atoms, 7×7×7 k-mesh, 257 bands, k·p interpolation between the k-points, spin-polarised): 35 s on 16 vCPUs (AMD EPYC)."]}}